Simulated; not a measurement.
{"formula": "Sm4Mo4O11", "space_group": "Pbam", "property": "Bader charges", "method": {"name": "r²SCAN+U (U = 2.7 eV on Mo), with Bader's analysis of the density", "program": "our DFT code", "known_error": "In our tests on ten compounds of lanthanides with 4f in the core, our DFT code's charge on the lanthanide was 0.03 to 0.08 e higher than VASP's, and no other element's differed by more."}, "notes": ["Sites are numbered by element in the order of the structure's list, and are given only where an element's atoms differ by 0.05 e or more.", "A range is over the atoms of one site, which the magnetic order or its distortion makes unlike.", "A Bader charge is not an oxidation state: in a salt it's usually smaller, and in an alloy it also counts how the atoms share the space.", "Our own script averages the atoms' charges, and gives any maximum of the density on a bond between two like atoms of a non-metal or metalloid to those atoms.", "The remaining notes are on the crystal's structure and ground state.", "A real form can lie above another if it is made at high pressure or temperature. DFT can also misrank two forms, as r²SCAN puts rutile above anatase, and hcp Co above bcc.", "Sm is calculated as trivalent, with its 4f electrons held in the core, so their moment and levels are left out. Its PAW file is pslibrary's, regenerated with an added f projector that was set by agreement with VASP.", "Sm's empty 4f level may really lie below the conduction band, and narrow the gap.", "The gap in r²SCAN+U may be too narrow, but a U on Mo or W can also open a gap in a crystal that is really a metal.", "r²SCAN+U can choose the wrong magnetic order, or give one to a crystal that really has none."], "caution": "The crystal's structure or ground state is in some doubt; see the notes after the results.", "values": {"mean_charges_e": {"Sm": 2.19, "Mo": 1.4, "O": -1.31}, "charges_of_unlike_sites_e": {"Mo1": 1.31, "Mo2": 1.12, "Mo3": {"from": 1.56, "to": 1.63}, "O1": -1.41, "O2": -1.2, "O3": -1.23, "O4": -1.24, "O5": -1.26, "O6": -1.4, "O7": -1.3, "O8": -1.32}, "mean_basin_volumes_Å3": {"Sm": 15.5, "Mo": 12.3, "O": 13.1}}, "structure": {"cell": {"a": 10.926, "b": 16.204, "c": 5.773}, "sites": [["Sm", "4g", 0.0802, 0.0981, 0], ["Sm", "4g", 0.1851, 0.7773, 0], ["Sm", "4h", 0.0978, 0.2384, 0.5], ["Sm", "4h", 0.1208, 0.9236, 0.5], ["Mo", "4g", 0.0944, 0.4291, 0], ["Mo", "4h", 0.0838, 0.4391, 0.5], ["Mo", "8i", 0.134, 0.5863, 0.2248], ["O", "4e", 0, 0, 0.2552], ["O", "4g", 0.0411, 0.6638, 0], ["O", "4g", 0.2396, 0.5145, 0], ["O", "4h", 0.0497, 0.6502, 0.5], ["O", "4h", 0.223, 0.5257, 0.5], ["O", "8i", 0.0393, 0.827, 0.2538], ["O", "8i", 0.1853, 0.3636, 0.2602], ["O", "8i", 0.2291, 0.1723, 0.2369]], "relaxed_in": "r²SCAN+U (U = 2.7 eV on Mo)", "starting_structure": "a measured one from the Crystallography Open Database"}, "ground_state": {"method": "r²SCAN+U", "program": "our DFT code", "energy_above_hull_meV_per_atom": 154, "magnetic_order_without_4f_moments": "ferrimagnetic", "kind_of_order_is_decided_in_this_method": false}, "notes_on_the_results": {"notes": ["The remaining notes are on the crystal's structure and ground state.", "Started from a learned potential's guess instead, DFT relaxes the crystal into another form, with space group Pbam and 13.85 Å³ per atom, which is 36 meV per atom lower.", "Another structure of this formula, one from the Materials Project in space group Pbam, which starts out like the crystal and relaxes to a lower minimum that is 3% larger in volume, lies 36 meV per atom below the crystal.", "The lowest calculated mixture of competing phases rests on the fitted energy of Mo, with which that metal's compounds are usually off by 0.1 eV for each of its atoms, and seldom by over 0.3. Alloys and other metal-rich compounds of Mo are left out in r²SCAN+U, and one of them might lower the mixture.", "Its opposed Mo moments are equal, as in an antiferromagnet, and it counts as ferrimagnetic only because the cell that was calculated lacks the symmetry that relates their sites in the structure that is given.", "In its magnetic order, a distortion shifts atoms by up to 0.06 Å, which is averaged out in the structure that is given.", "A U works against bonds between atoms of Mo or W, and favours moments in their place: in our tests with r²SCAN, it removed the pairs of MoO₂'s measured structure, and took the real La₂Mo₂O₇ from 9 to 67 meV per atom above the hull. This crystal has such bonds, so its energy above the hull is probably too high. Here such atoms have moments and lie near enough to bond, so those moments, the structure and any gap may be false."]}, "run_times": {"this_property": ["Our DFT code, r²SCAN+U single point with Bader charges (152 atoms, 24 k-points, spin-polarised): 29 min on 32 vCPUs (Intel Xeon)."]}}